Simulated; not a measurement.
{"formula": "Na2BiScO4", "space_group": "P2/m", "property": "refractive index and optical absorption", "method": {"name": "r²SCAN by independent particles, moved to HSE06's gap, without excitons, local fields, phonons or spin–orbit coupling", "program": "dft", "known_error": "In our tests on 54 crystals with direct gaps over 1.2 eV, it missed the refractive index measured below the gap by 3% on average, while Abbe numbers were about a quarter too high, and absorption near the edge was often only half the measured."}, "notes": ["If p, d or f levels of Bi form a band edge, spin–orbit coupling mixes them, which can brighten a weak or forbidden transition, though not one that parity forbids, and can shrink the spread between polarisations.", "The onsets share the error of HSE06's gap. In our tests on 56 compounds of Tl, Pb or Bi, HSE06 without spin–orbit coupling missed the measured gap by 0.5 eV on average, and was usually too wide.", "Coordinates of k are in the reciprocal axes of the conventional cell.", "The remaining notes are on the crystal's structure and ground state.", "With spin–orbit coupling a gap in r²SCAN is usually too narrow, so it needn't be nearer the real one than the gap without."], "caution": "Some of these results are doubtful; see the notes after them.", "values": {"refractive_index_at_long_wavelengths": 2.11, "electronic_permittivity": 4.46, "refractive_index_at_589_nm": 2.19, "refractive_index_at_589_nm_by_polarisation": {"perpendicular to the ab plane": 2.07, "along b": 2.21, "along a": 2.28}, "birefringence_at_long_wavelengths": 0.2, "birefringence_at_589_nm": 0.214, "abbe_number": 19, "onset_of_direct_absorption_at_1_per_μm_eV": 3.52, "onset_above_band_gap_eV": 0.36, "onset_of_direct_absorption_at_10_per_μm_eV": 4.2, "direct_absorption_at_589_nm_per_μm": 0, "efficiency_of_an_ideal_solar_cell_0.5_μm_thick_by_direct_absorption_percent": 1.1}, "structure": {"cell": {"a": 5.861, "b": 3.317, "c": 5.823, "beta": 109.51}, "sites": [["Na", "1a", 0, 0, 0], ["Na", "1e", 0.5, 0.5, 0], ["Bi", "1f", 0, 0.5, 0.5], ["Sc", "1g", 0.5, 0, 0.5], ["O", "2m", 0.2716, 0, 0.7214], ["O", "2n", 0.2839, 0.5, 0.2908]], "relaxed_in": "r²SCAN", "starting_structure": "a calculated one from the Alexandria database"}, "ground_state": {"method": "r²SCAN", "program": "dft", "energy_above_hull_meV_per_atom": 95, "magnetic_order": "none"}, "notes_on_the_results": {"notes": ["Every transition is moved up by 0.68 eV, which makes the least direct gap 3.43 eV, as in HSE06. The band gap in HSE06 is 3.17 eV, and without phonons nothing is absorbed between the two.", "The transition across r²SCAN's least direct gap, at the zone-boundary point k = (0.5, 0, −0.5), is weak: its Kane energy 2|p|²/m is 0.25 eV, as a mean over polarisations. The first transition at that point whose mean Kane energy is 1 eV or more lies 1.76 eV higher.", "Some polarisation reaches 1 per μm at 3.44 eV, and at 3.90 eV all of them do, a spread of 0.45 eV. The first polarisation lies nearly perpendicular to the ab plane and the last at 6° from a, 76° apart.", "Up to 10 eV, the mean ε₂, smoothed by 0.1 eV, has peaks of 5.4 at 5.3 eV, 6.7 at 6.8 eV and 4.8 at 9.2 eV.", "Sunlight (AM1.5G) offers 1.2 mA/cm² above the band gap of 3.17 eV, of which a film 500 nm thick on a mirror, with no reflection at its front, absorbs 0.4 by direct transitions. With only the radiative loss of a perfect absorber with that gap, a film's efficiency would be 1.1%.", "Spin–orbit coupling, which is left out, narrows the least direct gap by 0.31 eV, and may move the onsets by as much. A solar cell's efficiency could be far from this one.", "The remaining notes are on the crystal's structure and ground state.", "Without spin–orbit coupling, a wide gap in r²SCAN of an oxide of Bi is typically within about 10% of the measured edge of absorption."]}, "run_times": {"this_property": ["HSE06 single point with band energies (8 atoms, 80 k-points, bands at 3 k-points): 12 s on 16 vCPUs (Intel Xeon).", "r²SCAN single point with independent-particle optics (8 atoms, 144 k-points, 72-point k-mesh for the optics, 63 bands, k·p interpolation between the k-points): 35 s on 4 vCPUs (Intel Xeon).", "r²SCAN single point with independent-particle optics (8 atoms, 144 k-points, 1 k-point for the optics, 19 empty bands): 13 s on 4 vCPUs (Intel Xeon).", "Together these used 6.4 vCPU-minutes."]}}